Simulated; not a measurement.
{"formula": "Ba2MgAg3Bi4", "space_group": "P-4m2", "property": "Bader charges", "method": {"name": "r²SCAN+rVV10, with Bader's analysis of the density", "program": "our DFT code", "known_error": "In our tests on over 100 crystals, our DFT code's and VASP's mean charges of an element differed by 0.01 e in the median, and by about 0.3 e at most, in perchlorates, where our DFT code's match a calculation with all the electrons."}, "notes": ["Sites are numbered by element in the order of the structure's list, and are given only where an element's atoms differ by 0.05 e or more.", "A Bader charge is not an oxidation state: in a salt it's usually smaller, and in an alloy it also counts how the atoms share the space.", "Our own script averages the atoms' charges, and gives any maximum of the density on a bond between two like atoms of a non-metal or metalloid to those atoms.", "Electrons between the atoms, as in an electride, count as an atom's unless the density has a maximum there.", "The values leave out spin–orbit coupling."], "structure": {"cell": {"a": 4.925, "c": 12.104}, "sites": [["Ba", "2g", 0, 0.5, 0.2562], ["Mg", "1a", 0, 0, 0], ["Ag", "1b", 0.5, 0.5, 0], ["Ag", "2g", 0, 0.5, 0.6326], ["Bi", "1c", 0.5, 0.5, 0.5], ["Bi", "1d", 0, 0, 0.5], ["Bi", "2g", 0, 0.5, 0.8641]], "relaxed_in": "r²SCAN+rVV10", "starting_structure": "a calculated one from the Alexandria database"}, "values": {"mean_charges_e": {"Ba": 1.31, "Mg": 1.5, "Ag": -0.3, "Bi": -0.8}, "charges_of_unlike_sites_e": {"Ag1": -0.27, "Ag2": -0.32, "Bi1": -0.31, "Bi2": -0.31, "Bi3": -1.29}, "mean_basin_volumes_Å3": {"Ba": 29.6, "Mg": 8.4, "Ag": 24.6, "Bi": 38.1}}, "ground_state": {"method": "r²SCAN+rVV10", "program": "our DFT code", "energy_above_hull_meV_per_atom": 23, "magnetic_order": "none"}, "run_times": {"this_property": ["Our DFT code, r²SCAN+rVV10 single point with Bader charges (10 atoms, 294 k-points): 51 s on 4 vCPUs (AMD EPYC)."]}}